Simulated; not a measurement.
{"formula": "BaAuI6", "space_group": "P-1", "property": "Bader charges", "method": {"name": "r²SCAN+rVV10, with Bader's analysis of the density", "program": "our DFT code", "known_error": "In our tests on over 100 crystals, our DFT code's and VASP's mean charges of an element differed by 0.01 e in the median, and by about 0.3 e at most, in perchlorates, where our DFT code's match a calculation with all the electrons."}, "notes": ["Sites are numbered by element in the order of the structure's list, and are given only where an element's atoms differ by 0.05 e or more.", "A Bader charge is not an oxidation state: in a salt it's usually smaller, and in an alloy it also counts how the atoms share the space.", "Our own script averages the atoms' charges, and gives any maximum of the density on a bond between two like atoms of a non-metal or metalloid to those atoms.", "Electrons between the atoms, as in an electride, count as an atom's unless the density has a maximum there.", "The values leave out spin–orbit coupling."], "caution": "The crystal's structure or ground state is in some doubt; see the notes after the results.", "structure": {"cell": {"a": 6.532, "b": 6.467, "c": 8.372, "alpha": 73.47, "beta": 73.39, "gamma": 90.36}, "sites": [["Ba", "1a", 0, 0, 0], ["Au", "1f", 0.5, 0, 0.5], ["I", "2i", 0.174, 0.2424, 0.5337], ["I", "2i", 0.2482, 0.5062, -0.0016], ["I", "2i", 0.428, 0.8947, 0.2362]], "relaxed_in": "r²SCAN+rVV10", "starting_structure": "a calculated one from the Alexandria database"}, "values": {"mean_charges_e": {"Ba": 1.52, "Au": 0.14, "I": -0.28}, "charges_of_unlike_sites_e": {"I1": -0.23, "I2": -0.36, "I3": -0.24}, "mean_basin_volumes_Å3": {"Ba": 28.7, "Au": 27.0, "I": 44.3}}, "ground_state": {"method": "r²SCAN+rVV10", "program": "our DFT code", "energy_above_hull_meV_per_atom": 66, "magnetic_order": "none"}, "notes_on_the_results": {"notes": ["The remaining notes are on the crystal's structure and ground state.", "The crystal's relaxation moved far from the starting structure.", "In our runs, under 1% of the halogen-rich crystals that began from a measured structure were metals without moments. So the real crystal may distort, split its valences or take moments, and have a gap, though HSE06 seldom opened one in such a metal's own structure."]}, "run_times": {"this_property": ["Our DFT code, r²SCAN+rVV10 single point with Bader charges (8 atoms, 330 k-points): 40 s on 16 vCPUs (Intel Xeon)."]}}